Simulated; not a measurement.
{"formula": "CaFeN3", "space_group": "Pmma", "property": "electric field gradients and quadrupole couplings", "method": {"name": "r²SCAN", "program": "dft", "known_error": "In our tests on 74 crystals, none a known magnet or with a U, 83 quadrupole couplings lay typically 10% from the measured ones, but small ones can be far off, and in four salts with nearly degenerate d orbitals Fe's Mössbauer splittings were mostly 1.6 to 3 times too large."}, "notes": ["The gradients are for atoms at rest. Vzz is the tensor's principal value of largest size. A coupling is the size of eQVzz/h, for the isotope's tabulated quadrupole moment Q (Stone, IAEA, INDC(NDS)-0833, 2021). A site's number counts its element's sites in the structure's order.", "The gradients are those of the magnetic state, whose order, uneven filling of the orbitals or slight distortion can give a site a gradient or an asymmetry that the structure's symmetry forbids. Where it makes a site's atoms differ, the largest is given. An NQR line leaves out the hyperfine field of that order, which would split it.", "The remaining notes are on the crystal's structure and ground state.", "r²SCAN can give a metal moments that are too large, or that the real one lacks, and can choose the wrong order."], "caution": "Some of these results are doubtful; see the notes after them.", "structure": {"cell": {"a": 5.735, "b": 6.698, "c": 7.168}, "sites": [["Ca", "2e", 0.25, 0, 0.1656], ["Ca", "2f", 0.25, 0.5, 0.1878], ["Fe", "4k", 0.25, 0.2831, 0.845], ["N", "4g", 0, 0.2547, 0], ["N", "4k", 0.25, 0.2388, 0.4351], ["N", "4k", 0.25, 0.2581, 0.5958]], "relaxed_in": "r²SCAN", "starting_structure": "a calculated one from the Alexandria database"}, "values": {"sites": {"Ca1": {"Vzz_1e21_V_per_m2": -1.46, "asymmetry": 0.92, "isotope": "43Ca", "quadrupole_coupling_size_MHz": 1.44, "highest_NQR_line_MHz": 0.28}, "Ca2": {"Vzz_1e21_V_per_m2": 1.27, "asymmetry": 0.83, "isotope": "43Ca", "quadrupole_coupling_size_MHz": 1.25, "highest_NQR_line_MHz": 0.249}, "Fe": {"Vzz_1e21_V_per_m2": 9.59, "asymmetry": 0.81}, "N1": {"Vzz_1e21_V_per_m2": -1.28, "asymmetry": 0.84, "Vzz_axis": "at 89° to its shortest bond (to Fe)", "isotope": "14N", "quadrupole_coupling_size_MHz": 0.63, "highest_NQR_line_MHz": 0.606}, "N2": {"Vzz_1e21_V_per_m2": -2.4, "asymmetry": 0.13, "Vzz_axis": "towards a neighbouring N", "isotope": "14N", "quadrupole_coupling_size_MHz": 1.19, "highest_NQR_line_MHz": 0.928}, "N3": {"Vzz_1e21_V_per_m2": -4.87, "asymmetry": 0.33, "Vzz_axis": "towards a neighbouring N", "isotope": "14N", "quadrupole_coupling_size_MHz": 2.41, "highest_NQR_line_MHz": 2.01}}}, "ground_state": {"method": "r²SCAN", "program": "dft", "energy_above_hull_meV_per_atom": 88, "magnetic_order": "antiferromagnetic"}, "notes_on_the_results": {"notes": ["By Löwdin's projections, N1's p orbital along the axis of Vzz holds 1.49 electrons, and the two across it 1.43 each on average; N2's p orbital along the axis of Vzz holds 1.26 electrons, and the two across it 1.23 each on average; N3's p orbital along the axis of Vzz holds 1.30 electrons, and the two across it 1.20 each on average. These counts move charge from anions to cations, so they compare only between sites with like neighbours, and to about 0.03 electron. In our tests an imbalance of under 0.2 electron followed the gradient poorly.", "At Ca1, Ca2 and Fe, a coarser mesh of k-points may change the gradient by up to a quarter, or by 0.04 × 10²¹ V/m² where it is small.", "Where the asymmetry is near 1, Vzz's sign and axis say little.", "The remaining notes are on the crystal's structure and ground state.", "The crystal's relaxation began in space group Pmma with 10 atoms in the primitive cell, and didn't keep that symmetry.", "Without a U, r²SCAN may turn an insulating nitride with moments into a metal: in our tests HSE06 opened a gap of over 0.3 eV in 12 of 40 such metals."]}, "run_times": {"this_property": ["r²SCAN single point with electric field gradients, 2 runs (40 atoms, spin-polarised): 47 s (90 k-points) and 74 s (192 k-points) on 16 vCPUs (AMD EPYC).", "r²SCAN single point (40 atoms, 168 k-points, spin-polarised): 1.7 min on 16 vCPUs (AMD EPYC).", "Together these used 60 vCPU-minutes."]}}